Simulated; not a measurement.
{"material": "amorphous SiO₂/largely crystalline HfO₂ with an oxide layer of 50% In and 50% Zr", "family": "dipole layers between amorphous silica and largely crystalline hafnia", "design": {"dopant": "Zr", "codopant": "In", "share": 50}, "added_cations_1e14_per_cm2": {"In": 3.63, "Zr": 3.63}, "method": "Learned potentials made this structure. NEP89 quenched the two films, and PET-MAD relaxed them, and then, with every mass set to 25 u, melted the middle of the stack at 5000 K, held it at 3200 K for 4.5 ps, cooled it to 1400 K in 9 ps and then to 100 K, and relaxed it. r²SCAN at 500 eV (PAW, Γ point, dipole correction) then relaxed it for up to 12 steps, towards 0.12 eV/Å. Atoms tagged 0 stayed where the potentials put them, and those tagged 2 moved as one body. The undoped stacks' and crystalline oxides' values were calculated beforehand in the DFT code, with the same PAW files. A threshold shift is the vacuum step of a blank, which is the same stack with a layer of HfO₂, less this stack's.", "check_against_measurements": "This method missed its check: for six elements, differences between mean shifts were 0.32 V off, where 0.25 was allowed and predicting no change gives 0.44. That supports a large change's direction, and not its size. The other quantities are unchecked. No measured shift was compared for In. No measured shift was compared for Zr.", "limits": "There is no silicon channel, gate metal or fixed charge, and the layer was put at the interface by hand. The potentials have no explicit long-range electrostatics. PET-MAD's energies favour large dipoles more than r²SCAN's do, so it probably exaggerates differences between layers. The slab's free faces can set its gap. The melt's height is fixed by an assumed volume for each oxide, which the added thickness mostly repeats.", "note": "This is one small glass. Its step scatters from glass to glass by 0.6 to 1.2 V, depending on the layer, so only the mean of many is a prediction. A state's shares are as the DFT code divides it among the atoms, and another division would give other shares.", "zero_of_the_shifts": "The blank only adds HfO₂ to HfO₂, which should shift nothing, yet its vacuum step lies 0.26 ± 0.05 V from that of the stack with no layer, for an unknown cause. So the zero of these shifts is unsure by about that much, and those from the blank were mostly more negative than the measured ones. This layer's mean shift is negative from the blank and positive from the stack with no layer, so the calculation doesn't show which way it moves a threshold.", "threshold_shift_of_all_cells_V": {"mean": -0.121, "standard_error": 0.066, "cells": 128, "mean_from_the_stack_with_no_layer": 0.144}, "r2SCAN": {"vacuum_step_hafnia_less_silica_eV": -1.278, "slab_gap_eV": 2.843, "highest_filled_state_shares": {"Si": 0.0, "O": 0.94, "Hf": 0.06, "In": 0.0, "Zr": 0.0}, "lowest_empty_state_shares": {"Si": 0.04, "O": 0.51, "Hf": 0.05, "In": 0.39, "Zr": 0.02}, "threshold_shift_V": 0.118, "largest_force_left_eV_per_angstrom": 0.109, "dopants": {"In": {"effective_coordination_number": 4.5, "oxygen_bond_angstrom": 2.121, "share_of_its_oxygens_on_Si": 0.53, "share_of_its_oxygens_on_Hf": 0.37}, "Zr": {"effective_coordination_number": 5.15, "oxygen_bond_angstrom": 2.069, "share_of_its_oxygens_on_Si": 0.35, "share_of_its_oxygens_on_Hf": 0.55}}, "Si_O_Si_bridges": 41, "oxygens_on_one_Si": 14, "O_O_bonds": 0}, "structure_from_the_learned_potentials": {"cell_angstrom": [10.5, 10.5, 30.0], "elements": "Si Si O O Si O Si O Si Si O O O O O O Si O O Si O O Si O O O O O Si O O O O Si O O Si Si O O Si O Si Si O O Si Si O O O O O O Si O O O O O O O Si O O Si O Si Si O O Si O O O O O O Hf O Hf O O O Hf O O O O O O O Hf O O Hf O O O Hf O Hf Hf Hf Hf O Hf O Hf Hf O Hf O O O O O Hf O O Hf Hf O O Hf Hf O O O O O O O O O Hf Hf O O O Hf O Hf Hf O O O O In O In Zr O Zr In O O O Zr O O O O Zr O In", "tags": "0101000011100001110111100100111111100110000111000101011000111001111011102221111221112111112212221111212212212112212121122121211112111222112111121111111111111111111111", "positions_angstrom": [[4.026, 0.804, 6.426], [6.499, 2.139, 12.608], [7.85, 9.579, 5.58], [7.569, 6.906, 10.352], [6.425, 9.243, 6.338], [7.815, 1.216, 8.794], [9.622, 6.257, 6.255], [5.628, 2.714, 9.073], [4.377, 7.722, 11.054], [3.748, 3.448, 12.004], [5.353, 8.502, 17.203], [0.784, 2.546, 5.735], [5.471, 4.987, 5.786], [0.204, 5.222, 5.555], [9.85, 6.064, 7.874], [1.821, 9.445, 9.1], [6.646, 1.72, 9.855], [10.363, 3.479, 12.515], [6.724, 6.075, 7.847], [6.345, 6.4, 9.393], [10.481, 4.572, 10.108], [3.579, 3.949, 10.476], [0.009, 4.886, 11.701], [9.876, 7.841, 5.908], [8.093, 5.905, 5.746], [3.68, 0.157, 12.281], [2.8, 4.302, 5.674], [1.184, 4.244, 7.748], [7.987, 6.747, 11.924], [5.718, 0.473, 10.352], [1.524, 6.548, 9.091], [2.017, 1.428, 10.07], [6.836, 2.992, 13.954], [4.754, 4.027, 9.353], [5.868, 4.996, 10.015], [3.598, 0.368, 7.959], [8.024, 10.09, 8.703], [1.59, 8.023, 9.797], [4.283, 6.568, 12.158], [4.524, 2.376, 6.27], [1.084, 0.961, 6.038], [5.212, 10.276, 5.954], [9.383, 9.387, 6.15], [9.617, 9.123, 11.213], [9.215, 5.747, 12.056], [2.332, 2.785, 12.445], [1.238, 4.073, 6.136], [2.177, 0.593, 8.748], [4.113, 4.438, 7.927], [0.445, 9.323, 15.529], [6.049, 7.687, 5.939], [2.799, 8.064, 10.891], [2.629, 0.649, 5.558], [8.478, 9.652, 10.206], [5.185, 10.418, 11.815], [6.734, 9.429, 7.94], [9.28, 9.691, 7.755], [1.032, 0.646, 7.626], [7.367, 2.338, 11.22], [1.371, 5.591, 12.194], [0.124, 8.082, 10.543], [10.432, 10.447, 5.457], [4.257, 4.004, 6.37], [6.322, 0.53, 12.883], [5.023, 2.502, 12.027], [1.094, 3.13, 13.506], [10.404, 10.142, 12.197], [0.467, 5.274, 8.768], [2.004, 8.77, 15.476], [8.707, 8.261, 12.37], [0.958, 1.552, 13.95], [6.55, 6.152, 6.253], [5.468, 9.811, 23.731], [7.934, 8.391, 22.389], [2.919, 9.934, 23.845], [8.041, 8.069, 18.587], [7.779, 0.372, 17.606], [0.236, 1.186, 21.833], [1.94, 6.962, 18.434], [10.442, 9.962, 23.888], [9.77, 1.388, 23.535], [9.445, 5.745, 15.7], [0.154, 8.38, 21.835], [0.132, 7.956, 18.136], [9.537, 4.725, 23.402], [1.548, 5.113, 17.806], [9.576, 9.886, 19.772], [5.634, 0.763, 15.828], [2.825, 10.146, 15.765], [0.084, 4.487, 21.654], [3.03, 6.592, 23.772], [7.958, 4.54, 22.218], [5.471, 4.862, 19.664], [0.534, 3.051, 23.681], [8.403, 6.417, 23.862], [6.69, 9.996, 22.162], [2.516, 7.734, 16.638], [1.766, 2.581, 19.962], [5.37, 4.814, 21.784], [9.143, 9.477, 17.43], [5.498, 1.335, 21.926], [5.835, 8.359, 19.357], [4.173, 8.274, 23.283], [1.863, 3.047, 22.156], [4.411, 10.354, 16.975], [2.686, 8.301, 21.869], [1.575, 9.997, 22.238], [5.19, 8.726, 21.488], [4.225, 1.088, 23.535], [0.266, 0.984, 19.627], [9.311, 2.404, 19.735], [9.595, 8.066, 23.44], [0.343, 6.477, 23.744], [4.602, 10.055, 19.089], [2.764, 4.839, 21.928], [6.52, 5.833, 15.86], [5.751, 1.778, 24.543], [8.993, 4.447, 20.118], [6.894, 10.24, 20.159], [8.621, 2.997, 24.244], [6.899, 6.366, 22.345], [0.06, 4.382, 16.476], [8.009, 0.907, 22.814], [1.918, 10.342, 20.167], [4.293, 4.975, 23.437], [4.782, 6.525, 16.902], [1.282, 4.219, 14.674], [3.443, 1.42, 17.996], [1.044, 6.694, 20.213], [3.449, 3.052, 23.606], [6.146, 6.708, 20.532], [3.904, 7.123, 18.932], [0.192, 0.376, 17.704], [5.522, 6.804, 23.719], [2.703, 1.183, 22.014], [1.656, 6.501, 22.174], [8.066, 6.431, 16.99], [1.379, 2.678, 16.906], [5.981, 4.33, 24.223], [7.094, 3.757, 19.902], [3.687, 1.059, 20.035], [8.761, 6.379, 20.794], [9.747, 7.882, 19.962], [6.81, 2.844, 23.304], [4.228, 4.724, 17.869], [6.877, 6.436, 12.972], [9.46, 2.73, 15.999], [6.343, 6.159, 18.238], [9.252, 9.051, 14.268], [4.017, 4.401, 13.266], [7.335, 1.642, 19.218], [0.343, 1.214, 15.878], [4.3, 3.025, 19.84], [2.834, 6.248, 13.439], [5.857, 5.088, 14.061], [5.047, 7.364, 9.603], [8.404, 8.216, 15.987], [6.834, 2.764, 17.472], [2.789, 3.358, 18.244], [5.366, 8.822, 11.701], [2.158, 8.044, 14.05], [9.241, 5.057, 18.213], [8.947, 0.31, 15.344], [7.36, 1.76, 15.963], [4.1, 6.127, 15.059], [1.765, 0.641, 11.969]]}, "structure_after_r2SCAN": {"cell_angstrom": [10.5, 10.5, 30.0], "elements": "Si Si O O Si O Si O Si Si O O O O O O Si O O Si O O Si O O O O O Si O O O O Si O O Si Si O O Si O Si Si O O Si Si O O O O O O Si O O O O O O O Si O O Si O Si Si O O Si O O O O O O Hf O Hf O O O Hf O O O O O O O Hf O O Hf O O O Hf O Hf Hf Hf Hf O Hf O Hf Hf O Hf O O O O O Hf O O Hf Hf O O Hf Hf O O O O O O O O O Hf Hf O O O Hf O Hf Hf O O O O In O In Zr O Zr In O O O Zr O O O O Zr O In", "tags": "0101000011100001110111100100111111100110000111000101011000111001111011102221111221112111112212221111212212212112212121122121211112111222112111121111111111111111111111", "positions_angstrom": [[4.026, 0.804, 6.426], [6.452, 2.102, 12.578], [7.85, 9.579, 5.58], [7.541, 6.904, 10.312], [6.425, 9.243, 6.338], [7.815, 1.216, 8.794], [9.622, 6.257, 6.255], [5.628, 2.714, 9.073], [4.341, 7.684, 11.042], [3.687, 3.388, 11.965], [5.234, 8.431, 17.116], [0.784, 2.546, 5.735], [5.471, 4.987, 5.786], [0.204, 5.222, 5.555], [9.85, 6.064, 7.874], [1.826, 9.437, 9.102], [6.635, 1.705, 9.842], [10.293, 3.393, 12.448], [6.724, 6.075, 7.847], [6.312, 6.39, 9.378], [10.425, 4.522, 10.055], [3.551, 3.913, 10.446], [-0.065, 4.804, 11.647], [9.876, 7.841, 5.908], [8.093, 5.905, 5.746], [3.665, 0.112, 12.246], [2.8, 4.302, 5.674], [1.184, 4.244, 7.748], [7.948, 6.699, 11.875], [5.716, 0.442, 10.325], [1.529, 6.526, 9.104], [2.007, 1.405, 10.081], [6.766, 2.95, 13.927], [4.742, 4.015, 9.35], [5.844, 4.99, 10.017], [3.598, 0.368, 7.959], [8.024, 10.09, 8.703], [1.577, 8.012, 9.788], [4.245, 6.515, 12.13], [4.524, 2.376, 6.27], [1.084, 0.961, 6.038], [5.212, 10.276, 5.954], [9.383, 9.387, 6.15], [9.58, 9.077, 11.185], [9.156, 5.677, 12.008], [2.271, 2.728, 12.387], [1.238, 4.073, 6.136], [2.177, 0.593, 8.748], [4.113, 4.438, 7.927], [0.34, 9.272, 15.466], [6.049, 7.687, 5.939], [2.763, 8.046, 10.906], [2.629, 0.649, 5.558], [8.445, 9.641, 10.202], [5.174, 10.373, 11.78], [6.734, 9.429, 7.94], [9.28, 9.691, 7.755], [1.032, 0.646, 7.626], [7.335, 2.327, 11.21], [1.303, 5.502, 12.125], [0.095, 8.062, 10.494], [10.432, 10.447, 5.457], [4.257, 4.004, 6.37], [6.305, 0.493, 12.843], [4.976, 2.458, 12.003], [1.033, 3.067, 13.44], [10.359, 10.077, 12.188], [0.467, 5.274, 8.768], [1.886, 8.696, 15.39], [8.674, 8.192, 12.313], [0.904, 1.492, 13.894], [6.55, 6.152, 6.253], [5.316, 9.707, 23.627], [7.782, 8.288, 22.284], [2.767, 9.831, 23.74], [7.94, 7.966, 18.494], [7.687, 0.305, 17.512], [0.087, 1.095, 21.732], [1.809, 6.874, 18.338], [10.29, 9.859, 23.783], [9.618, 1.284, 23.43], [9.345, 5.688, 15.607], [0.014, 8.267, 21.74], [0.026, 7.887, 18.045], [9.385, 4.622, 23.297], [1.428, 5.036, 17.706], [9.46, 9.789, 19.679], [5.527, 0.688, 15.736], [2.742, 10.05, 15.648], [-0.058, 4.38, 21.551], [2.878, 6.488, 23.668], [7.806, 4.436, 22.113], [5.315, 4.8, 19.556], [0.382, 2.947, 23.577], [8.251, 6.314, 23.758], [6.538, 9.892, 22.057], [2.384, 7.653, 16.546], [1.63, 2.478, 19.838], [5.216, 4.736, 21.675], [9.042, 9.4, 17.364], [5.346, 1.232, 21.821], [5.704, 8.277, 19.258], [4.021, 8.171, 23.178], [1.711, 2.943, 22.051], [4.302, 10.283, 16.875], [2.534, 8.198, 21.764], [1.423, 9.894, 22.134], [5.039, 8.624, 21.388], [4.073, 0.984, 23.431], [0.122, 0.904, 19.54], [9.153, 2.31, 19.668], [9.443, 7.963, 23.335], [0.191, 6.374, 23.639], [4.447, 9.965, 18.992], [2.612, 4.736, 21.823], [6.414, 5.766, 15.772], [5.599, 1.675, 24.439], [8.841, 4.36, 20.03], [6.75, 10.132, 20.046], [8.469, 2.894, 24.139], [6.747, 6.263, 22.24], [-0.071, 4.312, 16.392], [7.857, 0.804, 22.709], [1.774, 10.255, 20.063], [4.141, 4.872, 23.332], [4.668, 6.457, 16.81], [1.188, 4.17, 14.601], [3.337, 1.346, 17.879], [0.909, 6.597, 20.106], [3.297, 2.948, 23.502], [6.036, 6.628, 20.421], [3.773, 7.008, 18.84], [0.072, 0.314, 17.619], [5.37, 6.7, 23.615], [2.551, 1.08, 21.91], [1.504, 6.398, 22.07], [7.958, 6.364, 16.894], [1.266, 2.605, 16.798], [5.829, 4.227, 24.119], [6.944, 3.709, 19.788], [3.537, 0.975, 19.92], [8.645, 6.285, 20.732], [9.62, 7.778, 19.865], [6.658, 2.741, 23.199], [4.11, 4.643, 17.744], [6.831, 6.397, 12.917], [9.337, 2.666, 15.944], [6.217, 6.107, 18.14], [9.154, 9.011, 14.201], [3.931, 4.34, 13.231], [7.19, 1.546, 19.117], [0.223, 1.147, 15.796], [4.149, 2.957, 19.737], [2.744, 6.19, 13.363], [5.765, 5.056, 13.969], [4.994, 7.328, 9.582], [8.312, 8.153, 15.903], [6.689, 2.666, 17.388], [2.672, 3.28, 18.128], [5.347, 8.777, 11.674], [2.006, 7.97, 13.958], [9.121, 4.987, 18.128], [8.834, 0.273, 15.238], [7.248, 1.697, 15.865], [4.001, 6.101, 14.969], [1.735, 0.557, 11.952]]}, "run_times": ["melt and quench of 2 cells with the learned potential PET-MAD, 64 runs (166 atoms): 2,356 to 4,833 s each on 4 vCPUs (AMD EPYC, Intel Xeon).", "r²SCAN relaxation, 128 runs (166 atoms): 92 to 1,070 s each on 16 vCPUs (AMD EPYC, Intel Xeon).", "HSE06 single point, 4 runs (166 atoms): 469 to 972 s each on 16 vCPUs (AMD EPYC, Intel Xeon)."]}